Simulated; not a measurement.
{"formula": "Na2Si2S5", "space_group": "Cmcm", "property": "relaxed structure and formation energy", "method": {"name": "r²SCAN", "program": "dft", "known_error": "On compounds other than oxides and halides in our tests, it missed measured formation enthalpies by 0.06 eV per atom and volumes by 1.6% on average. Its competing phases and elements may have used any of our builds. Put on one zero, their energies agreed within 0.13 meV per atom in nine of ten, but about one magnetic run in fifty ended in another state."}, "notes": ["A learned potential took the relaxation's first steps, and DFT finished it. No distortion of lower symmetry was looked for, except any that an order of spins or orbitals brings, so the crystal may be unstable against one.", "The hull is built from a list of measured and predicted phases of these elements, in the same method. Most of those were relaxed by a learned potential and then loosely by DFT, which in a few left the potential's cell as it was.", "A label such as Na1 counts that element's sites, in the structure's order.", "The formation energy is relative to bcc Na, diamond Si and orthorhombic S₈.", "Our list of phases has no other structure of this formula, so none was compared.", "The gap in r²SCAN is typically 20 to 30% too narrow, by our tests."], "values": {"formation_energy_eV_per_atom": -1.066, "energy_above_hull_meV_per_atom": 0, "cohesive_energy_eV_per_atom": 3.98, "band_gap_eV": 3.95, "gap_is_direct": false, "least_direct_gap_eV": 3.97, "density_g_per_cm3": 2.06, "volume_Å3_per_atom": 23.46, "magnetic_order": "none", "dimensions_of_bonding": 3, "is_polar": false, "nearest_neighbours_Å": {"Si–S": 2.05, "Na–S": 2.85}, "neighbours": {"Na1": "6 S (2 at 2.85, 2 at 2.91 and 2 at 3.39 Å) [2 more S at 3.79 Å]", "Na2": "6 S at 2.92 to 3.36 Å [2 more S at 3.67 Å]", "Si1 and Si2": "4 S at 2.05 to 2.16 Å [SiS₄ tetrahedron]", "S1 and S5": "2 Si at 2.14 to 2.16 Å (107 to 108° apart) and 2 Na at 3.24 to 3.39 Å", "S2": "2 Si at 2.14 Å (108° apart)", "S3": "1 Si at 2.06 Å and 4 Na (2 at 2.91 and 2 at 3.00 Å)", "S4": "1 Si at 2.05 Å and 3 Na (2 at 2.85 and 1 at 2.92 Å)"}, "shortest_distances_of_other_pairs_Å": {"Si–Si": 3.45, "Na–Si": 3.66, "Na–Na": 3.87}, "lowest_mixture_of_other_formulas": [{"formula": "Na2SiS3", "space_group": "P2_1/c", "share_of_atoms": 0.667, "formation_energy_eV_per_atom": -1.194, "structure_is_by_analogy": true}, {"formula": "SiS2", "space_group": "Ibam", "share_of_atoms": 0.333, "formation_energy_eV_per_atom": -0.759, "structure_is_from": "the Materials Project"}], "energy_above_that_mixture_meV_per_atom": -17}, "measured": ["Measured at an unlisted temperature: a = 12.681 Å, b = 12.720 Å and c = 10.346 Å (Ribes et al., Journal of Solid State Chemistry 8, 195, 1973; COD 1541166). The relaxed volume is 1.2% larger. In the measured cell, the relaxed fractional coordinates put every atom within 0.03 Å of its measured place.", "Measured on Na4Si4S10 (orthorhombic): density 2.09 g/cm³ (experimental density).", "Measured: volume 23.18 Å³/atom (diffraction)."], "structure": {"cell": {"a": 12.756, "b": 12.696, "c": 10.43}, "sites": [["Na", "8e", 0.1515, 0, 0], ["Na", "8g", 0.1616, 0.2554, 0.25], ["Si", "8f", 0, 0.2534, 0.5842], ["Si", "8g", 0.1352, 0.5519, 0.25], ["S", "4c", 0, 0.4526, 0.25], ["S", "4c", 0, 0.8453, 0.25], ["S", "8f", 0, 0.1593, 0.0768], ["S", "8g", 0.2331, 0.9599, 0.25], ["S", "16h", 0.1396, 0.3494, 0.5819]], "relaxed_in": "r²SCAN", "before_relaxation": {"source": "a measured one from the Crystallography Open Database", "space_group": "Cmcm", "cell": {"a": 12.681, "b": 12.72, "c": 10.346}, "sites": [["Na", "8e", 0.1527, 0, 0], ["Na", "8g", 0.1625, 0.2549, 0.25], ["Si", "8f", 0, 0.2522, 0.5832], ["Si", "8g", 0.1346, 0.5525, 0.25], ["S", "4c", 0, 0.4523, 0.25], ["S", "4c", 0, 0.846, 0.25], ["S", "8f", 0, 0.1579, 0.0772], ["S", "8g", 0.2345, 0.9614, 0.25], ["S", "16h", 0.1389, 0.3492, 0.5795]]}}, "notes_on_the_results": {"notes": ["Its formula gives only the ratio of its atoms. Judged by their distances, some form Si4S10 groups.", "Through its 6 S, Na1 shares edges with 3 Na and 2 Si, and corners with 6 Na (Na–S–Na 109 to 155°) and 4 Si. Through its 6 S, Na2 shares a face with 1 Na, edges with 2 Na and 2 Si, and corners with 4 Na (Na–S–Na 109 to 155°) and 5 Si. Through its 4 S, Si1 shares corners with 8 Na and 3 Si (Si–S–Si 107 to 108°). Through its 4 S, Si2 shares edges with 4 Na, and corners with 1 Na and 3 Si (Si–S–Si 107 to 108°).", "The relaxed crystal is itself among the listed phases, one from the Materials Project, and the Materials Project or the COD lists a sample in its space group.", "No moments survive from a start with parallel spins.", "The band gap is indirect, from the zone-boundary point k = (0.5, 0.5, 0) to the zone-boundary point k = (1, 0, 0). The least direct gap lies at a point near k = (0, 0.83, 0). Here k is in the reciprocal axes of the conventional cell."]}, "run_times": {"relaxation_and_ground_state": ["The learned potential PET-MAD, first guess at the structure, which DFT may not use (36 atoms): 13 s on 4 vCPUs (AMD EPYC).", "r²SCAN single point, 2 runs (36 atoms): 15 s (54 k-points) and 18 s (16 k-points, spin-polarised) on 16 vCPUs (AMD EPYC).", "r²SCAN relaxation (36 atoms, 16 k-points, 5 steps): 16 s on 16 vCPUs (AMD EPYC).", "r²SCAN single point with band energies, 3 runs (36 atoms, 16 k-points): from 10 s (bands at 10 k-points) to 23 s (bands at 40 k-points) on 16 vCPUs (AMD EPYC), summing to 53 s.", "Together these used 28 vCPU-minutes."]}}